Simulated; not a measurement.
{"formula": "Np2O(PO4)2", "space_group": "Cmce", "property": "altermagnetism and spin splitting", "method": {"name": "r²SCAN+U (U = 1 eV on Np)", "program": "dft", "known_error": "Its classing of a given order agreed with a second analysis for all 137 antiferromagnets in our tests, so it is as sure as the calculated order and structure."}, "notes": ["The values leave out spin–orbit coupling.", "The remaining notes are on the crystal's structure and ground state.", "The moments on neptunium are the spins alone, without the orbital moment, which opposes the spin and is usually as large or larger. The real moments on neptunium, and their order, may be quite different, or they may vanish.", "r²SCAN+U can choose the wrong magnetic order, or give one to a crystal that really has none."], "caution": "The crystal's structure or ground state is in some doubt; see the notes after the results.", "values": {"is_altermagnet": false, "largest_spin_moment_within_a_sphere_μB": 2.48, "best_other_order_less_best_altermagnet_meV_per_magnetic_atom": -3.0}, "structure": {"cell": {"a": 7.054, "b": 9.102, "c": 12.595}, "sites": [["Np", "8f", 0, 0.2066, 0.0697], ["P", "8f", 0, 0.1058, 0.3581], ["O", "4a", 0, 0, 0], ["O", "8f", 0, 0.0597, 0.625], ["O", "8f", 0, 0.1408, 0.2406], ["O", "16g", 0.1696, 0.1794, 0.4166]], "relaxed_in": "r²SCAN+U (U = 1 eV on Np)", "starting_structure": "a guess, made by putting other elements into another crystal's structure, and relaxing or resizing it with learned potentials"}, "ground_state": {"method": "r²SCAN+U", "program": "dft", "energy_above_hull_meV_per_atom": 0, "magnetic_order": "antiferromagnetic"}, "notes_on_the_results": {"notes": ["In the calculated order, spins are opposed in all of the Np–Np pairs at 4.02 Å and in all at 4.15 Å. The real crystal's pattern can be another.", "It isn't an altermagnet, since an inversion takes one spin's atoms to the other's, which makes the two spins' bands the same at every k-point. Of the orders that were searched, the best altermagnet lies 3 meV per Np higher. That compares the best order of each sort on the structure and k-points of the search's rougher runs, and so leaves out what each gains by relaxing.", "The remaining notes are on the crystal's structure and ground state.", "In rougher runs, whose k-points may differ, another magnetic order lies only 1.4 meV per Np above the one that is given, and has a gap in r²SCAN+U that is about 0.3 eV narrower."]}}